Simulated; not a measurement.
{"material": "amorphous SiO₂/largely crystalline HfO₂ with an oxide layer of 75% Ta and 25% Gd", "family": "dipole layers between amorphous silica and largely crystalline hafnia", "design": {"dopant": "Gd", "codopant": "Ta", "share": 75}, "added_cations_1e14_per_cm2": {"Gd": 1.81, "Ta": 5.44}, "method": "Learned potentials made this structure. NEP89 quenched the two films, and PET-MAD relaxed them, and then, with every mass set to 25 u, melted the middle of the stack at 5000 K, held it at 3200 K for 4.5 ps, cooled it to 1400 K in 9 ps and then to 100 K, and relaxed it. r²SCAN in VASP at 420 eV (PAW, Γ point, dipole correction) then relaxed it for up to 12 steps, towards 0.12 eV/Å. Atoms tagged 0 stayed where the potentials put them, and those tagged 2 moved as one body. A threshold shift is the vacuum step of a blank, which is the same stack with a layer of HfO₂, less this stack's. The learned potential is poor for open 4f shells, so it melted Y in place of Gd, and only the DFT relaxation tells the two apart. There Gd is trivalent, with its 4f electrons held in the core, so their levels are left out of the gap. Our DFT code has no PAW file of Eu, Gd or Yb with 4f in the core, so VASP calculated these cells. The undoped ones are our DFT code's.", "check_against_measurements": "This method missed its check: for six elements, differences between mean shifts were 0.32 V off, where 0.25 was allowed and predicting no change gives 0.44. That supports a large change's direction, and not its size. The other quantities are unchecked. Measured with Gd alone, in other stacks: about −0.35 V from a cap of unknown dose, though +0.11 V without the gate's silicon overlayer (Caraveo-Frescas et al., Applied Physics Letters, 2012).", "limits": "There is no silicon channel, gate metal or fixed charge, and the layer was put at the interface by hand. The potentials have no explicit long-range electrostatics. PET-MAD's energies favour large dipoles more than r²SCAN's do, so it probably exaggerates differences between layers. The slab's free faces can set its gap. The melt's height is fixed by an assumed volume for each oxide, which the added thickness mostly repeats.", "note": "This is one small glass. Its step scatters from glass to glass by 0.6 to 1.2 V, depending on the layer, so only the mean of many is a prediction. A state's shares are of its weight inside VASP's PAW spheres, and another division would give other shares.", "zero_of_the_shifts": "The blank only adds HfO₂ to HfO₂, which should shift nothing, yet its vacuum step lies 0.26 ± 0.05 V from that of the stack with no layer, for an unknown cause. So the zero of these shifts is unsure by about that much, and those from the blank were mostly more negative than the measured ones. This layer's mean shift is negative from the blank and positive from the stack with no layer, so the calculation doesn't show which way it moves a threshold.", "threshold_shift_of_all_cells_V": {"mean": -0.2, "standard_error": 0.069, "cells": 125, "mean_from_the_stack_with_no_layer": 0.067}, "r2SCAN": {"vacuum_step_hafnia_less_silica_eV": -1.082, "slab_gap_eV": 3.51, "highest_filled_state_shares": {"Si": 0.0, "O": 0.93, "Hf": 0.07, "Gd": 0.0, "Ta": 0.0}, "lowest_empty_state_shares": {"Si": 0.0, "O": 0.11, "Hf": 0.05, "Gd": 0.01, "Ta": 0.82}, "threshold_shift_V": -0.697, "largest_force_left_eV_per_angstrom": 0.245, "dopants": {"Gd": {"effective_coordination_number": 6.06, "oxygen_bond_angstrom": 2.334, "share_of_its_oxygens_on_Si": 0.2, "share_of_its_oxygens_on_Hf": 0.6}, "Ta": {"effective_coordination_number": 4.85, "oxygen_bond_angstrom": 1.93, "share_of_its_oxygens_on_Si": 0.17, "share_of_its_oxygens_on_Hf": 0.54}}, "Si_O_Si_bridges": 45, "oxygens_on_one_Si": 6, "O_O_bonds": 0}, "structure_from_the_learned_potentials": {"cell_angstrom": [10.5, 10.5, 30.0], "elements": "Si O O Si O O O O O O O O O O Si O O O O Si O Si O Si O O O Si O O Si O Si Si O O O O O Si O O Si Si Si Si Si O O O O O O Si Si O O O Si Si Si Si O O O O O O Si Si O O O O O Hf O O Hf Hf O O O Hf Hf O Hf O Hf O O Hf O O O O O O O O O O Hf Hf O Hf O Hf Hf Hf O O Hf O O O O O O O O Hf O O O O O O Hf O O Hf O Hf Hf O Hf O Hf Hf Hf O O O Gd Ta O Ta O O O O Ta Ta O O O O O O O O Ta O O Gd O O O Ta", "tags": "01100000110010110111111101010010011001101110101111100110110000110000011012222112121222122211122222122121112111112111221112112121122211112221212211111111111111111111111111", "positions_angstrom": [[5.218, 5.362, 8.146], [1.024, 6.154, 11.87], [7.93, 3.838, 9.405], [4.324, 3.213, 6.257], [1.137, 1.319, 6.073], [6.629, 0.207, 6.276], [0.399, 10.289, 8.227], [4.559, 6.758, 7.587], [2.215, 4.55, 10.133], [2.652, 0.893, 12.682], [2.836, 3.386, 5.615], [2.194, 7.564, 6.803], [0.751, 8.068, 10.104], [7.838, 1.337, 8.393], [1.439, 3.276, 9.476], [9.467, 5.975, 10.183], [4.456, 1.588, 6.386], [9.044, 9.319, 9.928], [7.375, 9.39, 12.129], [9.282, 1.428, 12.305], [5.372, 5.692, 9.713], [4.389, 9.848, 9.53], [3.555, 0.354, 10.398], [5.586, 3.02, 11.902], [0.028, 6.51, 5.655], [9.82, 10.395, 12.249], [10.154, 7.907, 7.808], [10.441, 6.968, 11.026], [5.563, 3.87, 5.381], [4.366, 4.037, 7.68], [3.607, 0.037, 13.671], [4.326, 9.26, 6.435], [7.028, 4.199, 6.083], [9.284, 4.706, 9.198], [9.478, 7.795, 12.032], [3.38, 8.829, 8.799], [7.637, 2.713, 6.291], [5.475, 9.067, 10.393], [4.088, 1.093, 14.81], [1.472, 2.885, 6.352], [3.661, 5.962, 11.748], [4.785, 9.697, 12.861], [5.842, 8.854, 11.942], [0.607, 7.782, 6.485], [2.28, 5.159, 11.647], [0.201, 0.11, 6.606], [8.896, 9.232, 11.568], [4.029, 2.785, 11.444], [2.093, 4.138, 12.913], [8.203, 1.392, 13.526], [5.856, 7.226, 12.047], [1.792, 2.91, 7.943], [9.182, 0.542, 6.294], [5.223, 5.915, 11.318], [7.703, 2.255, 9.758], [9.522, 5.233, 7.704], [6.35, 2.236, 10.669], [2.622, 9.399, 14.34], [10.381, 8.952, 9.04], [7.81, 1.194, 6.791], [5.103, 0.162, 6.827], [3.623, 8.076, 7.374], [10.384, 3.595, 9.542], [8.789, 1.7, 10.809], [5.194, 0.178, 8.435], [0.514, 9.245, 5.771], [6.644, 5.122, 7.378], [0.252, 3.848, 5.879], [9.777, 5.136, 6.117], [2.994, 1.557, 11.264], [1.679, 2.05, 10.489], [8.309, 4.967, 5.395], [0.206, 9.536, 20.942], [5.512, 8.303, 22.794], [5.513, 5.584, 22.61], [2.015, 6.839, 24.191], [2.014, 5.585, 22.61], [5.963, 2.091, 19.53], [8.975, 5.763, 20.424], [5.51, 1.583, 24.183], [7.252, 10.007, 20.925], [3.76, 0.29, 24.548], [3.786, 9.582, 20.96], [7.261, 9.421, 23.08], [0.262, 4.176, 23.097], [2.009, 3.058, 22.801], [3.747, 8.581, 19.15], [7.259, 2.73, 24.617], [9.009, 1.583, 24.186], [9.012, 3.062, 22.805], [4.614, 5.387, 16.479], [1.962, 2.061, 16.801], [0.216, 1.514, 20.72], [7.261, 7.985, 24.614], [2.005, 0.335, 22.596], [9.016, 5.59, 22.616], [9.009, 0.336, 22.597], [2.014, 8.305, 22.793], [9.528, 7.006, 18.274], [0.26, 2.73, 24.619], [5.51, 0.332, 22.596], [2.31, 6.929, 15.714], [3.762, 4.173, 23.09], [2.033, 0.631, 20.53], [4.022, 2.367, 17.294], [7.348, 3.521, 19.045], [3.764, 7.987, 24.612], [1.997, 5.592, 20.451], [4.044, 3.173, 19.338], [0.034, 2.89, 19.254], [7.378, 6.403, 19.561], [3.539, 4.366, 20.945], [5.513, 6.837, 24.192], [6.248, 9.967, 15.151], [0.511, 8.685, 16.985], [3.782, 1.643, 20.719], [7.259, 0.289, 24.553], [3.765, 5.542, 24.565], [5.164, 10.029, 18.788], [9.204, 9.495, 18.788], [7.036, 8.012, 17.254], [3.763, 9.422, 23.076], [7.673, 4.143, 20.881], [3.78, 8.618, 17.052], [7.263, 5.542, 24.57], [2.767, 4.714, 18.584], [9.013, 8.308, 22.802], [0.447, 4.316, 20.78], [9.058, 0.243, 20.427], [5.512, 3.057, 22.798], [0.27, 5.543, 24.573], [2.009, 1.583, 24.184], [5.569, 4.401, 18.755], [5.466, 0.442, 20.528], [6.112, 6.265, 18.028], [1.959, 9.753, 19.096], [0.264, 9.424, 23.078], [0.257, 0.288, 24.553], [9.015, 6.84, 24.198], [0.444, 8.316, 19.27], [7.262, 4.176, 23.095], [2.175, 7.197, 19.165], [3.76, 2.731, 24.614], [0.267, 7.986, 24.612], [4.806, 0.221, 16.758], [9.463, 5.436, 16.777], [2.475, 3.882, 15.627], [2.703, 5.406, 16.754], [8.809, 10.182, 16.076], [9.297, 4.487, 18.803], [10.013, 4.451, 15.112], [4.776, 6.978, 19.228], [0.744, 3.436, 14.095], [2.158, 8.831, 16.085], [1.083, 1.871, 14.919], [0.14, 2.57, 17.323], [10.241, 2.673, 12.705], [0.194, 6.859, 20.664], [5.775, 2.638, 13.444], [2.032, 2.175, 19.012], [2.429, 0.178, 16.69], [0.788, 5.381, 17.221], [7.536, 0.699, 15.153], [6.616, 1.919, 16.235], [7.602, 4.863, 17.119], [4.958, 3.224, 15.349], [5.943, 4.612, 11.918], [9.133, 7.023, 15.813], [8.676, 1.897, 19.282], [8.8, 8.487, 17.083]]}, "structure_after_r2SCAN": {"cell_angstrom": [10.5, 10.5, 30.0], "elements": "Si O O Si O O O O O O O O O O Si O O O O Si O Si O Si O O O Si O O Si O Si Si O O O O O Si O O Si Si Si Si Si O O O O O O Si Si O O O Si Si Si Si O O O O O O Si Si O O O O O Hf O O Hf Hf O O O Hf Hf O Hf O Hf O O Hf O O O O O O O O O O Hf Hf O Hf O Hf Hf Hf O O Hf O O O O O O O O Hf O O O O O O Hf O O Hf O Hf Hf O Hf O Hf Hf Hf O O O Gd Ta O Ta O O O O Ta Ta O O O O O O O O Ta O O Gd O O O Ta", "tags": "01100000110010110111111101010010011001101110101111100110110000110000011012222112121222122211122222122121112111112111221112112121122211112221212211111111111111111111111111", "positions_angstrom": [[5.218, 5.362, 8.146], [1.17, 6.143, 11.872], [7.982, 3.789, 9.433], [4.324, 3.213, 6.257], [1.137, 1.319, 6.073], [6.629, 0.207, 6.276], [0.399, 10.289, 8.227], [4.559, 6.758, 7.587], [2.234, 4.416, 10.213], [2.754, 0.699, 12.722], [2.836, 3.386, 5.615], [2.194, 7.564, 6.803], [0.765, 8.081, 10.112], [7.838, 1.337, 8.393], [1.48, 3.162, 9.505], [9.626, 5.867, 10.174], [4.456, 1.588, 6.386], [9.0, 9.229, 9.871], [7.422, 9.266, 12.08], [9.408, 1.217, 12.318], [5.378, 5.605, 9.72], [4.478, 9.759, 9.522], [3.721, 0.207, 10.505], [5.638, 2.848, 11.919], [0.028, 6.51, 5.655], [9.913, 10.188, 12.136], [10.154, 7.907, 7.808], [10.55, 6.894, 11.016], [5.563, 3.87, 5.381], [4.366, 4.037, 7.68], [3.66, -0.327, 13.635], [4.326, 9.26, 6.435], [7.028, 4.199, 6.083], [9.353, 4.625, 9.187], [9.496, 7.647, 11.992], [3.38, 8.829, 8.799], [7.637, 2.713, 6.291], [5.578, 8.883, 10.286], [4.238, 0.56, 14.872], [1.472, 2.885, 6.352], [3.753, 5.801, 11.814], [4.838, 9.452, 12.754], [5.921, 8.667, 11.849], [0.607, 7.782, 6.485], [2.347, 5.037, 11.724], [0.201, 0.11, 6.606], [8.919, 9.072, 11.501], [4.065, 2.653, 11.499], [2.156, 4.0, 12.961], [8.448, 1.084, 13.638], [5.985, 7.053, 11.997], [1.792, 2.91, 7.943], [9.182, 0.542, 6.294], [5.294, 5.742, 11.335], [7.748, 2.203, 9.79], [9.522, 5.233, 7.704], [6.366, 2.124, 10.636], [2.777, 8.894, 14.215], [10.381, 8.952, 9.04], [7.81, 1.194, 6.791], [5.103, 0.162, 6.827], [3.623, 8.076, 7.374], [10.413, 3.462, 9.521], [8.805, 1.661, 10.902], [5.194, 0.178, 8.435], [0.514, 9.245, 5.771], [6.644, 5.122, 7.378], [0.252, 3.848, 5.879], [9.777, 5.136, 6.117], [3.071, 1.401, 11.295], [1.785, 1.877, 10.442], [8.309, 4.967, 5.395], [0.72, 8.404, 20.834], [6.074, 7.166, 22.684], [6.075, 4.448, 22.499], [2.577, 5.702, 24.081], [2.576, 4.448, 22.499], [6.475, 0.984, 19.443], [9.511, 4.685, 20.388], [6.072, 0.446, 24.073], [7.79, 8.916, 20.819], [4.322, -0.846, 24.437], [4.32, 8.469, 20.823], [7.823, 8.284, 22.97], [0.824, 3.039, 22.987], [2.571, 1.922, 22.691], [4.225, 7.585, 18.937], [7.821, 1.594, 24.507], [9.571, 0.447, 24.075], [9.574, 1.925, 22.694], [4.998, 4.638, 16.701], [2.462, 1.228, 16.688], [0.757, 0.4, 20.657], [7.823, 6.848, 24.503], [2.567, -0.802, 22.486], [9.578, 4.453, 22.506], [9.571, -0.8, 22.486], [2.576, 7.169, 22.683], [9.94, 6.026, 18.198], [0.822, 1.593, 24.508], [6.072, -0.804, 22.485], [2.687, 6.106, 15.62], [4.324, 3.036, 22.98], [2.564, -0.46, 20.441], [4.5, 1.463, 17.297], [7.844, 2.408, 18.983], [4.326, 6.85, 24.502], [2.558, 4.514, 20.313], [4.541, 2.078, 19.319], [0.564, 1.825, 19.236], [7.894, 5.438, 19.685], [4.067, 3.285, 20.875], [6.075, 5.7, 24.082], [6.575, 9.343, 14.886], [0.888, 7.77, 16.849], [4.327, 0.526, 20.658], [7.821, -0.848, 24.442], [4.327, 4.405, 24.454], [5.633, 8.994, 18.641], [9.727, 8.474, 18.71], [7.42, 7.028, 17.356], [4.325, 8.285, 22.966], [8.21, 3.053, 20.799], [4.173, 7.766, 16.862], [7.825, 4.405, 24.46], [3.122, 3.547, 18.578], [9.575, 7.171, 22.692], [1.016, 3.241, 20.719], [9.6, -0.837, 20.361], [6.074, 1.921, 22.688], [0.832, 4.406, 24.463], [2.571, 0.446, 24.074], [6.07, 3.361, 18.834], [5.996, -0.685, 20.42], [6.56, 5.263, 18.234], [2.452, 8.634, 19.02], [0.826, 8.287, 22.968], [0.819, -0.848, 24.443], [9.577, 5.704, 24.088], [0.929, 7.255, 19.1], [7.824, 3.039, 22.985], [2.658, 6.064, 18.646], [4.322, 1.594, 24.503], [0.829, 6.85, 24.502], [5.211, -0.639, 16.638], [9.808, 4.5, 16.811], [2.96, 3.168, 15.668], [3.054, 4.722, 16.89], [9.11, 9.222, 15.991], [9.776, 3.442, 18.767], [10.28, 3.564, 15.143], [5.16, 5.96, 19.373], [1.157, 2.816, 14.139], [2.502, 8.029, 15.91], [1.458, 1.181, 14.897], [0.653, 1.602, 17.315], [10.577, 2.25, 12.708], [0.813, 5.753, 20.447], [5.879, 2.37, 13.42], [2.542, 1.067, 18.988], [2.802, -0.698, 16.697], [1.162, 4.393, 17.157], [7.969, -0.044, 15.11], [7.094, 1.067, 16.309], [7.969, 3.874, 17.168], [5.401, 2.63, 15.513], [6.014, 4.433, 11.92], [9.436, 6.074, 15.784], [9.211, 0.836, 19.254], [9.153, 7.547, 17.008]]}, "run_times": ["melt and quench of 2 cells with the learned potential PET-MAD, 64 runs (170 atoms): 2,797 to 6,468 s each on 4 vCPUs (AMD EPYC, Intel Xeon).", "r²SCAN relaxation in VASP, 127 runs (170 atoms): 1,144 to 11,300 s each on 16 vCPUs (AMD EPYC, Intel Xeon).", "HSE06 single point in VASP, 4 runs (170 atoms): 1,618 to 2,633 s each on 16 vCPUs (AMD EPYC)."]}